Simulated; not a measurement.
{"formula": "Ca4PbSn", "space_group": "P4/mmm", "property": "refractive index and optical absorption", "method": {"name": "r²SCAN with spin–orbit coupling, by independent particles, with the shift that would give HSE06's gap without the coupling, and without excitons, local fields or phonons", "program": "dft", "known_error": "In our tests it missed 15 measured gaps of compounds of Tl, Pb or Bi by 0.4 eV on average, mostly too low, and eight refractive indices were 4% too high."}, "notes": ["Each transition is smeared by 0.1 eV, which limits how well an onset is placed.", "The remaining notes are on the crystal's structure and ground state.", "The ground state's two gaps alone don't show whether spin–orbit coupling has inverted the bands.", "Without spin–orbit coupling, the gap in r²SCAN of a compound of Pb, Bi or Po can be far wider than the real one, as it is in PbTe and Bi₂Te₃.", "With spin–orbit coupling a gap in r²SCAN is usually too narrow, unless the bands are inverted, so it needn't be nearer the real one than the gap without."], "values": {"refractive_index_at_long_wavelengths": 3.26, "electronic_permittivity": 10.6, "refractive_index_at_589_nm": 3.4, "refractive_index_at_589_nm_by_polarisation": {"across c": 3.41, "along c": 3.37}, "birefringence_at_long_wavelengths": 0.003, "birefringence_at_589_nm": 0.046, "abbe_number": null, "onset_of_direct_absorption_at_1_per_μm_eV": 0.95, "onset_above_band_gap_eV": 0.28, "onset_of_direct_absorption_at_10_per_μm_eV": 1.46, "direct_absorption_at_589_nm_per_μm": 27, "efficiency_of_an_ideal_solar_cell_0.5_μm_thick_by_direct_absorption_percent": 18.1}, "structure": {"cell": {"a": 5.35, "c": 7.566}, "sites": [["Ca", "4i", 0, 0.5, 0.2509], ["Pb", "1a", 0, 0, 0], ["Sn", "1d", 0.5, 0.5, 0.5]], "relaxed_in": "r²SCAN", "starting_structure": "a calculated one from the Alexandria database"}, "ground_state": {"method": "r²SCAN", "program": "dft", "energy_above_hull_meV_per_atom": 14, "magnetic_order": "none"}, "notes_on_the_results": {"notes": ["Every transition is moved up by 0.21 eV, which without the coupling would make the least direct gap 1.13 eV, as in HSE06. The coupling narrows r²SCAN's least direct gap by 0.25 eV, to 0.66 eV, which the shift makes 0.88 eV. It narrows r²SCAN's band gap by 0.26 eV, and the same change turns the 0.93 eV in HSE06 into 0.67 eV.", "The polarisations' onsets lie close together: their spread, from where one reaches 1 per μm to where all do, is 0.03 eV.", "Up to 8 eV, the mean ε₂, smoothed by 0.1 eV, has peaks of 16 at 3.2 eV and 8.9 at 4.5 eV.", "Light of 589 nm lies above the direct gap, so the index there is the real part of a complex one, which we haven't tested and which can change fast with the wavelength. The mean index doesn't rise from 656 nm to 486, where it is 3.68 and 3.60, so it has no Abbe number.", "Sunlight (AM1.5G) offers 61.1 mA/cm² above the band gap of 0.67 eV, of which a film 500 nm thick on a mirror, with no reflection at its front, absorbs 50.2 by direct transitions. With only the radiative loss of a perfect absorber with that gap, a film's efficiency would be 18.1%.", "Without the coupling, by the same functional and shift, absorption would reach 1 per μm at 1.15 eV, which is 0.22 eV above its band gap of 0.93 eV; at 589 nm the absorption would be 29 per μm and the index 3.34; a film's efficiency would be 24.8%."]}, "run_times": {"this_property": ["r²SCAN single point, 2 runs (6 atoms): 7 s (36 k-points) and 13 s (245 k-points) on 4 vCPUs (Intel Xeon).", "HSE06 single point (6 atoms, 64 k-points): 10 s on 16 vCPUs (Intel Xeon).", "r²SCAN+SOC single point with band energies (6 atoms, 64 k-points, with a search for the band edges over many further k-points): 11 s on 16 vCPUs (Intel Xeon).", "r²SCAN+SOC ground state and band symmetries (6 atoms, 144 k-points): 38 s on 16 vCPUs (Intel Xeon).", "r²SCAN+SOC single point with independent-particle optics (6 atoms, 245 k-points, 15,680-point k-mesh for the optics, 184 bands): 14 min on 16 vCPUs (Intel Xeon).", "r²SCAN single point with independent-particle optics (6 atoms, 245 k-points, 15,680-point k-mesh for the optics, 92 bands): 78 s on 16 vCPUs (Intel Xeon).", "r²SCAN single point with independent-particle optics (6 atoms, 150 k-points, 75-point k-mesh for the optics, 92 bands, k·p interpolation between the k-points): 21 s on 4 vCPUs (AMD EPYC).", "Together these used 4.3 vCPU-hours."]}}